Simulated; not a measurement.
{"formula": "In9GaBi2", "space_group": "P4/mmm", "property": "orbital make-up of the electronic states", "method": {"name": "r²SCAN, with Löwdin's projections of the states", "program": "our DFT code", "known_error": "In our tests on 61 crystals, our DFT code and VASP agreed within 0.05 eV on a centre and 1 point on a share nine times in ten, but another choice of orbitals often changes a share by 10 to 60% of itself, and typically moves a centre by 0.1 eV, or by 0.3 for an early metal's d and 0.7 for a metal's p."}, "notes": ["Our DFT code projects the states on free atoms' orbitals, made orthogonal by Löwdin's method, and our own script averages over energy, so counts and shares are approximate.", "A shell's centre is the mean energy of the middle 80% of its filled states, over all its element's atoms, and its marks are the means around their 10% and 90% points. Its count includes its share of the bonds, so a formally empty shell has one too.", "Energies are from the Fermi level, and states are counted down to −17 eV. A shell may have gaps between its marks, so its centre is a mean and needn't be a level. Weight in a distant band can pull a mark far out, and the centre too.", "Densities of states are of both spins, and are converged to about 5%, except beside narrow peaks and in dips. Those at the Fermi level are averaged over about 0.1 eV, so beside a steep edge they take in its tail.", "The rest of the states lies in shells that aren't named, such as most elements' outer s, or in no orbital, as between the atoms.", "These states are calculated without spin–orbit coupling, which would split Bi 6p and In 5p."], "values": {"filled_shells": {"In 5s": {"electrons_per_atom": 1.4, "centre_eV": -4.43, "lower_mark_eV": -7.8, "upper_mark_eV": -1.0}, "In 5p": {"electrons_per_atom": 1.6, "centre_eV": -3.68, "lower_mark_eV": null, "upper_mark_eV": -0.6}, "Ga 4s": {"electrons_per_atom": 1.5, "centre_eV": -4.99, "lower_mark_eV": -8.5, "upper_mark_eV": -1.4}, "Ga 4p": {"electrons_per_atom": 1.7, "centre_eV": -3.49, "lower_mark_eV": -7.7, "upper_mark_eV": -0.5}, "Bi 6s": {"electrons_per_atom": 1.8, "centre_eV": -10.62, "lower_mark_eV": -11.8, "upper_mark_eV": -4.4}, "Bi 6p": {"electrons_per_atom": 3.0, "centre_eV": -2.8, "lower_mark_eV": -6.6, "upper_mark_eV": -0.6}}, "states_at_the_fermi_level_per_eV_per_atom": 0.4, "mean_states_per_eV_per_atom_in_ranges_from_the_fermi_level": {"−1.5 to 0 eV": 0.46, "−0.3 to 0 eV": 0.43, "0 to 0.3 eV": 0.44, "0 to 1.5 eV": 0.47}, "shares_at_the_fermi_level_percent": {"In 5p": 46, "In 5s": 21, "Bi 6p": 19, "Ga 4p": 8, "Bi 6s": 2, "Ga 4s": 1, "the rest": 3}, "states_at_the_fermi_level_per_eV_per_atom_of_its_element": {"In 5s": 0.11, "In 5p": 0.24, "Ga 4s": 0.047, "Ga 4p": 0.36, "Bi 6s": 0.045, "Bi 6p": 0.46}}, "structure": {"cell": {"a": 4.948, "c": 13.224}, "sites": [["In", "1a", 0, 0, 0], ["In", "2e", 0, 0.5, 0.5], ["In", "2g", 0, 0, 0.3291], ["In", "4i", 0, 0.5, 0.1538], ["Ga", "1c", 0.5, 0.5, 0], ["Bi", "2h", 0.5, 0.5, 0.3232]], "relaxed_in": "r²SCAN", "starting_structure": "a calculated one from the Alexandria database"}, "ground_state": {"method": "r²SCAN", "program": "our DFT code", "energy_above_hull_meV_per_atom": 90, "magnetic_order": "none"}, "notes_on_the_results": {"notes": ["Part of In 5p lies far down, among the s bands, which pull its lower mark down to −9.1 eV, so that isn't given as a value."]}, "run_times": {"this_property": ["Our DFT code, r²SCAN single point with density of states (12 atoms, 147 k-points, 845-point k-mesh for the density of states): 23 s on 16 vCPUs (AMD EPYC)."]}}